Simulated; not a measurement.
{"material": "amorphous La₆₈Sc₃₂ oxide", "family": "amorphous high-κ oxides", "design": {"base": "La", "second": "Sc", "second_percent": 32, "third": null, "third_percent": 0, "fourth": null, "fourth_percent": 0, "nitrogen": 0}, "nominal_atomic_percent": {"La": 27.2, "O": 60.0, "Sc": 12.8}, "method": "One cell of this glass, which learned potentials quenched from the melt and DFT then relaxed. One cell's values scatter about the glass's. Springs kept the hot anions from pairing. So fast a quench leaves more disorder than a real glass has, and the composition may really crystallise or unmix. VASP then calculated the cells in r²SCAN+rVV10 at one k-point, without spin. A cell counts as relaxed if no force is over 0.15 eV/Å. A learned potential proposes how the ions follow a strain or a field, and directions in which it slides are pinned. That can leave one cell's modulus a fifth too high. The moduli are Voigt's averages, an upper bound. Neighbours are counted within 1.32 times the cation's usual distance to its three nearest anions, and their means are over the cations. The mean bond length averages each kind of bond's median. The formation energy is from the elements' crystals and molecules, whose runs had their own cutoff and k-meshes, with no correction. The electrons' responses are plain r²SCAN's. The spectrum is of independent electrons on a finer mesh, with the empty bands raised by HSE06's shift. Tauc's line is fitted where α is 30,000 to 200,000 per cm, and no gap is given where it ends well below the cells' lowest transitions. The index is at 633 nm, from ε∞ in a finite field, with that spectrum's dispersion.", "check_against_measurements": {"summary": "Against measurements on dense films and bulk glasses of oxides and oxynitrides, this method's mean error, and its root-mean-square error in a change, were: density 1% low and 5% (45 cases); Young's modulus 18% low and 21% (29 cases); index 1% high and 3% (34 cases); dielectric constant κ 3% low and 37% (76 cases); Tauc gap 13% low and 23% (31 cases, and 1 with no value). Over amorphous materials of all sorts, they were 1% high and 2% for 50 bond lengths, and 1% high and 13% for 53 coordination numbers. No formation energy or thermal conductivity was compared.", "properties": {"density": {"bar": "met", "least_change_taken_as_resolved": "12%"}, "Young's modulus": {"bar": "missed, with an error in a change of 21% (23% among films), against a bar of 11% and 64% for predicting no change", "least_change_taken_as_resolved": "26%"}, "refractive index": {"bar": "missed, with an error in a change of 4.1% among films, against a bar of 3.5% and 19% for predicting no change", "least_change_taken_as_resolved": "7%"}, "dielectric constant κ": {"bar": "missed, with an error in a change of 37% (45% among films), against a bar of 15% and 90% for predicting no change", "least_change_taken_as_resolved": "57%"}, "Tauc gap": {"bar": "missed, with an error in a change of 23%, against a bar of 9% and 39% for predicting no change", "least_change_taken_as_resolved": "26%"}, "mean bond length": {"bar": "missed, with an error in a change of 2.7% among films, against a bar of 2% and 22% for predicting no change", "least_change_taken_as_resolved": "4%"}, "mean coordination number": {"bar": "missed, with an error in a change of 13% (15% among films), against a bar of 10% and 69% for predicting no change", "least_change_taken_as_resolved": "17%"}}}, "known_limit": "In the comparison with measurements, five of nine films with much La or Zr had a calculated κ of 1.6 to 1.8 times the measured one, though two of LaLuO₃ had a third too little. So a rise in κ that comes from adding either may not be real.", "atoms_in_the_cell": {"La": 27, "O": 60, "Sc": 13}, "density_g_per_cm3": 5.699, "youngs_modulus_gpa": 99.27, "mean_coordination": 6.275, "mean_bond_length_angstrom": 2.36, "formation_energy_ev_per_atom": -3.71, "bulk_modulus_gpa": 95.165, "shear_modulus_gpa": 37.428, "failures": [], "structure_from_the_learned_potential": {"cubic_cell_side_angstrom": 11.549, "positions_angstrom": {"La": [[7.866, 10.426, 2.481], [10.487, 10.736, 5.25], [10.647, 2.793, 4.09], [1.253, 11.389, 2.346], [1.453, 11.007, 10.566], [2.478, 8.834, 5.834], [2.455, 5.222, 7.642], [4.373, 0.529, 8.567], [9.897, 1.326, 0.709], [2.038, 1.746, 6.609], [4.652, 8.285, 9.109], [7.612, 1.954, 8.554], [5.207, 4.18, 9.588], [3.015, 2.806, 2.919], [4.283, 5.477, 1.04], [5.552, 1.666, 0.865], [1.709, 3.092, 10.49], [9.748, 5.311, 9.821], [11.382, 5.217, 1.638], [6.901, 10.248, 6.432], [1.747, 7.056, 10.938], [7.775, 4.448, 2.049], [4.339, 11.381, 4.356], [5.16, 3.58, 5.76], [10.803, 6.872, 5.78], [4.509, 9.622, 0.841], [5.395, 7.403, 3.959]], "O": [[0.71, 1.51, 0.391], [9.046, 9.325, 9.916], [10.868, 10.752, 0.667], [6.6, 11.068, 8.619], [0.124, 6.77, 3.616], [3.74, 0.234, 1.92], [11.429, 1.58, 5.937], [1.007, 4.013, 3.329], [9.888, 3.378, 1.852], [5.665, 1.92, 10.016], [6.805, 4.103, 7.635], [2.332, 1.072, 4.256], [3.033, 5.018, 10.034], [6.32, 8.731, 10.806], [4.905, 9.112, 5.542], [6.672, 8.242, 7.748], [0.843, 3.432, 8.074], [2.278, 1.178, 9.266], [5.976, 1.076, 6.002], [0.097, 10.783, 8.617], [3.053, 7.566, 3.839], [3.234, 11.202, 6.562], [10.689, 0.659, 3.17], [0.418, 8.83, 10.388], [1.199, 9.718, 3.901], [3.5, 3.184, 0.674], [10.608, 7.156, 8.441], [2.228, 7.932, 8.382], [2.12, 9.386, 1.15], [2.842, 3.974, 5.51], [5.234, 2.081, 3.622], [4.718, 6.082, 8.017], [7.692, 6.485, 9.612], [9.014, 5.874, 0.603], [10.121, 4.196, 6.085], [11.241, 7.725, 1.284], [7.962, 3.309, 4.41], [6.228, 4.02, 0.374], [3.776, 10.351, 10.138], [8.746, 0.483, 10.24], [6.336, 6.639, 1.705], [2.049, 6.23, 1.632], [1.603, 6.455, 5.912], [5.775, 9.633, 2.981], [0.27, 5.06, 10.933], [8.096, 11.339, 4.641], [3.995, 7.456, 11.218], [8.587, 6.53, 6.783], [8.627, 8.577, 1.175], [9.116, 9.697, 7.193], [9.476, 8.958, 3.956], [6.467, 11.085, 0.527], [7.642, 1.383, 2.209], [9.014, 5.889, 3.75], [6.325, 5.711, 5.427], [4.034, 3.039, 7.809], [0.175, 8.937, 6.351], [9.518, 3.201, 9.13], [9.323, 0.997, 7.412], [4.099, 5.012, 3.35]], "Sc": [[8.323, 5.002, 5.434], [7.309, 10.456, 10.398], [8.646, 8.034, 8.328], [0.344, 8.721, 8.37], [7.156, 1.545, 4.211], [2.202, 5.604, 4.146], [6.632, 6.203, 7.425], [7.447, 7.258, 0.094], [10.344, 9.033, 0.012], [9.717, 11.032, 8.67], [10.598, 2.778, 7.435], [1.422, 8.093, 2.584], [9.705, 7.534, 2.685]]}}, "structure_relaxed_by_dft": {"cubic_cell_side_angstrom": 11.555, "positions_angstrom": {"La": [[7.918, 10.483, 2.481], [10.386, 10.86, 5.403], [10.669, 2.793, 4.076], [1.114, 11.341, 2.35], [1.478, 11.005, 10.565], [2.534, 8.732, 5.849], [2.455, 5.224, 7.672], [4.38, 0.589, 8.607], [9.866, 1.365, 0.628], [2.053, 1.759, 6.568], [4.677, 8.304, 9.113], [7.585, 1.936, 8.405], [5.234, 4.211, 9.62], [3.017, 2.738, 2.89], [4.277, 5.457, 1.047], [5.572, 1.669, 0.837], [1.7, 3.097, 10.481], [9.743, 5.315, 9.778], [11.385, 5.245, 1.618], [6.802, 10.262, 6.458], [1.75, 7.087, 10.92], [7.794, 4.454, 2.053], [4.167, 11.237, 4.208], [5.185, 3.578, 5.821], [10.799, 6.968, 5.764], [4.524, 9.617, 0.821], [5.447, 7.363, 3.944]], "O": [[0.671, 1.477, 0.365], [9.034, 9.316, 9.929], [10.703, 10.756, 0.751], [6.545, 11.014, 8.649], [0.161, 6.798, 3.609], [3.656, 0.228, 1.863], [11.442, 1.593, 5.949], [1.02, 4.004, 3.299], [9.911, 3.383, 1.835], [5.724, 1.951, 10.021], [6.798, 4.141, 7.708], [2.188, 1.059, 4.198], [3.028, 5.032, 10.051], [6.327, 8.742, 10.823], [4.913, 9.022, 5.559], [6.676, 8.24, 7.747], [0.846, 3.444, 8.075], [2.257, 1.173, 9.261], [6.292, 1.37, 6.29], [0.067, 10.803, 8.622], [3.125, 7.437, 3.848], [3.431, 11.314, 6.517], [10.601, 0.622, 3.255], [0.38, 8.859, 10.38], [1.619, 9.72, 3.874], [3.497, 3.157, 0.638], [10.619, 7.192, 8.405], [2.233, 7.967, 8.388], [2.108, 9.338, 1.088], [2.818, 3.946, 5.529], [5.158, 1.893, 3.8], [4.707, 6.102, 8.002], [7.673, 6.492, 9.616], [9.031, 5.888, 0.568], [10.117, 4.179, 6.064], [11.271, 7.754, 1.297], [7.918, 3.359, 4.388], [6.228, 4.003, 0.42], [3.765, 10.37, 10.144], [8.735, 0.485, 10.222], [6.338, 6.623, 1.704], [2.065, 6.231, 1.596], [1.586, 6.444, 5.922], [5.778, 9.637, 2.967], [0.255, 5.085, 10.908], [7.98, 11.322, 4.671], [4.032, 7.435, 11.209], [8.594, 6.537, 6.787], [8.623, 8.576, 1.206], [9.067, 9.702, 7.201], [9.574, 9.023, 3.976], [6.486, 11.104, 0.536], [7.604, 1.445, 2.235], [9.02, 5.954, 3.741], [6.34, 5.702, 5.434], [4.015, 3.068, 7.863], [0.203, 9.019, 6.328], [9.524, 3.189, 9.114], [9.38, 0.934, 7.362], [4.108, 4.901, 3.332]], "Sc": [[8.353, 5.033, 5.406], [7.309, 10.467, 10.413], [8.632, 8.041, 8.329], [0.348, 8.751, 8.359], [7.126, 1.565, 4.283], [2.212, 5.528, 4.183], [6.634, 6.204, 7.425], [7.453, 7.253, 0.103], [10.333, 9.022, 0.022], [9.698, 11.027, 8.7], [10.617, 2.779, 7.434], [1.526, 8.049, 2.573], [9.748, 7.596, 2.708]]}}, "run_times": ["melt and quench on the learned potential PET-MAD-S 1.6 (with VASP's single points, to correct its pressure), 6 runs (100 atoms): 9,078 to 9,155 s each on 4 vCPUs (AMD EPYC).", "r²SCAN+rVV10 relaxation in VASP, 6 runs (100 atoms): 583 to 3,527 s each on 16 vCPUs (AMD EPYC, Intel Xeon).", "r²SCAN response to a field in VASP, 4 runs (100 atoms): 3,567 to 6,084 s each on 16 vCPUs (AMD EPYC, Intel Xeon).", "r²SCAN+rVV10 force constants in VASP, 4 runs (100 atoms): 1,132 to 1,529 s each on 16 vCPUs (AMD EPYC, Intel Xeon).", "r²SCAN+rVV10 elastic constants in VASP, 6 runs (100 atoms): 1,807 to 3,205 s each on 16 vCPUs (AMD EPYC, Intel Xeon).", "HSE06 levels in VASP, 4 runs (100 atoms): 551 to 687 s each on 16 vCPUs (AMD EPYC).", "r²SCAN optical spectrum in VASP, 4 runs (100 atoms): 979 to 3,236 s each on 16 vCPUs (AMD EPYC, Intel Xeon)."]}